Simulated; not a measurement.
{"formula": "Ta2Cr4Zn3C3", "space_group": "C2/c", "property": "relaxed structure and formation energy", "method": {"name": "r²SCAN", "program": "dft", "known_error": "On magnetic metals in our tests, it missed measured formation enthalpies by 0.08 eV per atom and volumes by 2% on average. Its competing phases and elements may have used any of our builds. Put on one zero, their energies agreed within 0.13 meV per atom in nine of ten, but about one magnetic run in fifty ended in another state."}, "notes": ["A learned potential took the relaxation's first steps, and DFT finished it. No distortion of lower symmetry was looked for, except any that an order of spins or orbitals brings, so the crystal may be unstable against one.", "The values with spin–orbit coupling rest on a further run, with no atom moved and the spins started along c. All the others leave it out.", "The hull is built from a list of measured and predicted phases of these elements, in the same method. Most of those were relaxed by a learned potential and then loosely by DFT, which in a few left the potential's cell as it was.", "In our tests the cohesive energies of 22 transition metals missed by 0.4 eV per atom on average, and a compound carries its elements' errors in proportion.", "A label such as Cr1 counts that element's sites, in the structure's order.", "Our list of phases has no other structure of this formula, so none was compared.", "r²SCAN puts the magnetic metals Cr, Fe and Co too low in energy beside many of their compounds, so one that has been made can seem unstable, most of all where that element is among its competing phases. In our tests, the formation energies of CoSb, Co₂P, Zr₂Co, HfCo₂, FeGe, FeSi and Cr₃Si lay about 0.1 to 0.2 eV per atom above measured ones, but those of Pt's alloys with Cr or Fe (CrPt₃, FePt, FePt₃ and Fe₃Pt) lay about as far below.", "r²SCAN can give a metal moments that are too large, or that the real one lacks, and can choose the wrong order."], "caution": "Some of these results are doubtful; see the notes after them.", "structure": {"cell": {"a": 8.815, "b": 5.09, "c": 13.03, "beta": 103.06}, "sites": [["Ta", "8f", 0.0464, 0.0831, 0.8922], ["Cr", "8f", 0.1091, 0.4143, 0.0781], ["Cr", "8f", 0.2253, 0.4173, 0.422], ["Zn", "4e", 0, 0.4559, 0.25], ["Zn", "8f", 0.2308, 0.1471, 0.2503], ["C", "4c", 0.25, 0.25, 0], ["C", "8f", 0.0824, 0.2472, 0.4998]], "relaxed_in": "r²SCAN", "before_relaxation": {"source": "a calculated one from the Open Quantum Materials Database", "space_group": "C2/c", "cell": {"a": 8.785, "b": 5.082, "c": 13.062, "beta": 103.19}, "sites": [["Ta", "8f", 0.0471, 0.0838, 0.8917], ["Cr", "8f", 0.1088, 0.4144, 0.0764], ["Cr", "8f", 0.2256, 0.4167, 0.4235], ["Zn", "4e", 0, 0.4333, 0.25], ["Zn", "8f", 0.2407, 0.1557, 0.2496], ["C", "4c", 0.25, 0.25, 0], ["C", "8f", 0.0827, 0.2487, 0.4998]]}}, "values": {"formation_energy_eV_per_atom": -0.206, "energy_above_hull_meV_per_atom": 68, "cohesive_energy_eV_per_atom": 4.97, "band_gap_eV": 0.0, "states_at_fermi_level_per_eV_per_atom": 0.24, "unenhanced_sommerfeld_coefficient_mJ_per_K2_per_mol_of_atoms": 0.56, "density_g_per_cm3": 9.35, "volume_Å3_per_atom": 11.87, "magnetic_order": "antiferromagnetic", "kind_of_order_is_decided_in_this_method": true, "net_moment_μB_per_formula_unit": 0.0, "formation_energy_with_spin_orbit_eV_per_atom": -0.205, "band_gap_with_spin_orbit_eV": 0.0, "states_at_fermi_level_with_spin_orbit_per_eV_per_atom": 0.24, "dimensions_of_bonding": 3, "is_polar": false, "nearest_neighbours_Å": {"Cr–C": 1.96, "Ta–C": 2.16, "Zn–Zn": 2.57}, "neighbours": {"Ta": "3 C (1 at 2.16, 1 at 2.17 and 1 at 2.19 Å), 8 Cr at 2.90 to 2.97 Å, 6 Zn at 2.96 to 3.29 Å and 2 Ta at 3.21 and 3.61 Å", "Cr1 and Cr2": "3 C at 1.96 to 1.99 Å, 5 Cr at 2.61 to 2.95 Å, 3 Zn at 2.64 Å and 4 Ta at 2.90 to 2.97 Å", "Zn1 and Zn2": "4 Zn at 2.57 Å, 4 Cr at 2.64 Å and 4 Ta at 2.96 to 3.29 Å", "C1 and C2": "4 Cr at 1.96 to 1.99 Å and 2 Ta at 2.16 to 2.19 Å [CCr₄Ta₂ octahedron, angles 82 to 97°]"}, "lowest_mixture_of_other_formulas": [{"formula": "Ta2Cr2C3", "space_group": "C2/m", "share_of_atoms": 0.583, "formation_energy_eV_per_atom": -0.396, "structure_is_from": "Alexandria"}, {"formula": "CrZn2", "space_group": "P6_3/mmc", "share_of_atoms": 0.375, "formation_energy_eV_per_atom": -0.114, "structure_is_by_analogy": true}, {"formula": "Cr", "share_of_atoms": 0.042}], "energy_above_that_mixture_meV_per_atom": 68}, "notes_on_the_results": {"notes": ["The states at the Fermi level are averaged over about 0.1 eV. Its bands overlap so little that this average may be what gives it most of them, so they and the Sommerfeld coefficient are only rough.", "Through its 3 C, Ta shares edges with 1 Ta and 2 Cr, and corners with 1 Ta (Ta–C–Ta 180°) and 8 Cr. Through its 3 C, each Cr shares edges with 1 Ta and 2 Cr, and corners with 4 Ta and 5 Cr (Cr–C–Cr 96 to 180°). That count leaves out Zn.", "The formation energy is relative to bcc Ta, antiferromagnetic bcc Cr, hcp Zn and graphite.", "It has no gap, as the valence and conduction bands overlap, by at least 0.20 eV.", "With spin–orbit coupling it has no gap, as the valence and conduction bands overlap by at least 0.20 eV. Without it there is none, as they overlap by at least 0.20 eV. The two overlaps come from different k-points, so a change in them needn't all be the coupling's."]}, "run_times": {"relaxation_and_ground_state": ["The learned potential PET-OMat, first guess at the structure, which DFT may not use (24 atoms): 9 s on 4 vCPUs (AMD EPYC).", "r²SCAN single point (24 atoms, 36 k-points, spin-polarised): 53 s on 4 vCPUs (Intel Xeon).", "r²SCAN single point, 58 runs: from 8 s (24 atoms, 160 k-points, light settings) to 4.7 min (24 atoms, 160 k-points, spin-polarised, light settings) on 16 vCPUs, summing to 85 min.", "r²SCAN relaxation, 3 runs (24 atoms, spin-polarised): from 39 s (160 k-points, 6 steps) to 3.8 min (120 k-points, 11 steps) on 16 vCPUs, summing to 5.2 min.", "r²SCAN single point (24 atoms, 160 k-points, spin-polarised, light settings): 17 min on 32 vCPUs (Intel Xeon).", "r²SCAN single point with band energies, 2 runs (24 atoms, 300 k-points, spin-polarised): 1.8 min (bands at 233 k-points) and 2.2 min (bands at 19 k-points) on 16 vCPUs.", "r²SCAN single point with density of states (24 atoms, 72 k-points, 576-point k-mesh for the density of states, spin-polarised): 44 s on 16 vCPUs (AMD EPYC).", "r²SCAN+SOC single point with density of states (24 atoms, 72 k-points, 576-point k-mesh for the density of states): 5.0 min on 16 vCPUs (Intel Xeon).", "r²SCAN+SOC single point with band energies (24 atoms, 72 k-points, bands at 12 k-points): 1.9 min on 16 vCPUs (Intel Xeon).", "Together these used 36 vCPU-hours."]}}